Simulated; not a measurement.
{"material": "amorphous SiO₂/largely crystalline HfO₂ with an oxide layer of 50% Ce and 50% Ga", "family": "dipole layers between amorphous silica and largely crystalline hafnia", "design": {"dopant": "Ce", "codopant": "Ga", "share": 50}, "added_cations_1e14_per_cm2": {"Ce": 3.63, "Ga": 3.63}, "method": "Learned potentials made this structure. NEP89 quenched the two films, and PET-MAD relaxed them, and then, with every mass set to 25 u, melted the middle of the stack at 5000 K, held it at 3200 K for 4.5 ps, cooled it to 1400 K in 9 ps and then to 100 K, and relaxed it. r²SCAN at 500 eV (PAW, Γ point, dipole correction) then relaxed it for up to 12 steps, towards 0.12 eV/Å. Atoms tagged 0 stayed where the potentials put them, and those tagged 2 moved as one body. The undoped stacks' and crystalline oxides' values were calculated beforehand in the DFT code, with the same PAW files. A threshold shift is the vacuum step of a blank, which is the same stack with a layer of HfO₂, less this stack's.", "check_against_measurements": "This method missed its check: for six elements, differences between mean shifts were 0.32 V off, where 0.25 was allowed and predicting no change gives 0.44. That supports a large change's direction, and not its size. The other quantities are unchecked. No measured shift was compared for Ce. No measured shift was compared for Ga.", "limits": "There is no silicon channel, gate metal or fixed charge, and the layer was put at the interface by hand. The potentials have no explicit long-range electrostatics. PET-MAD's energies favour large dipoles more than r²SCAN's do, so it probably exaggerates differences between layers. The slab's free faces can set its gap. The melt's height is fixed by an assumed volume for each oxide, which the added thickness mostly repeats.", "note": "This is one small glass. Its step scatters from glass to glass by 0.6 to 1.2 V, depending on the layer, so only the mean of many is a prediction. A state's shares are as the DFT code divides it among the atoms, and another division would give other shares.", "zero_of_the_shifts": "The blank only adds HfO₂ to HfO₂, which should shift nothing, yet its vacuum step lies 0.26 ± 0.05 V from that of the stack with no layer, for an unknown cause. So the zero of these shifts is unsure by about that much, and those from the blank were mostly more negative than the measured ones. This layer's mean shift is negative from the blank and positive from the stack with no layer, so the calculation doesn't show which way it moves a threshold.", "threshold_shift_of_all_cells_V": {"mean": -0.253, "standard_error": 0.059, "cells": 126, "mean_from_the_stack_with_no_layer": 0.024}, "r2SCAN": {"vacuum_step_hafnia_less_silica_eV": -1.828, "slab_gap_eV": 1.35, "highest_filled_state_shares": {"O": 0.96, "Si": 0.03, "Hf": 0.0, "Ga": 0.01, "Ce": 0.0}, "lowest_empty_state_shares": {"O": 0.03, "Si": 0.0, "Hf": 0.0, "Ga": 0.0, "Ce": 0.97}, "threshold_shift_V": -0.027, "largest_force_left_eV_per_angstrom": 0.104, "dopants": {"Ce": {"effective_coordination_number": 5.2, "oxygen_bond_angstrom": 2.26, "share_of_its_oxygens_on_Si": 0.45, "share_of_its_oxygens_on_Hf": 0.5}, "Ga": {"effective_coordination_number": 4.17, "oxygen_bond_angstrom": 1.865, "share_of_its_oxygens_on_Si": 0.5, "share_of_its_oxygens_on_Hf": 0.44}}, "Si_O_Si_bridges": 40, "oxygens_on_one_Si": 16, "O_O_bonds": 0}, "structure_from_the_learned_potentials": {"cell_angstrom": [10.5, 10.5, 29.0], "elements": "O O O O O O O O O O Si O O Si O Si O Si Si Si O O Si O Si Si O O O O O O O O O Si Si Si Si O O O O Si Si Si Si O O O O O O Si O Si Si Si O Si Si O O O Si O O O O O O O Hf O O Hf O O O Hf Hf O Hf O Hf Hf Hf Hf O Hf O O Hf O O O Hf Hf Hf O O O O O O O O O O O O Hf Hf O Hf Hf O O O Hf O O Hf O O O O O Hf O O O O O O Hf O O Hf O O O O Hf O Ga O Ce Ce O O Ce O O O Ga O Ga O O O O Ga O O Ce", "tags": "0000001010011001100101110011100000010111111100110101001010111010101111111112112222111122112121221122222111122212112212111111212121221221221122221111111111111111111111", "positions_angstrom": [[5.554, 1.892, 6.228], [6.562, 4.452, 5.72], [10.26, 9.547, 7.665], [0.335, 1.472, 8.784], [4.855, 10.169, 7.592], [3.696, 0.195, 5.252], [10.355, 4.06, 17.87], [0.95, 10.071, 5.338], [4.144, 8.668, 12.617], [6.982, 8.707, 7.693], [5.445, 3.518, 6.522], [5.995, 7.6, 14.152], [4.541, 0.443, 11.529], [2.313, 3.588, 6.156], [0.058, 5.784, 7.931], [3.507, 7.448, 9.702], [1.301, 3.16, 12.178], [0.138, 5.9, 6.316], [1.889, 1.726, 8.388], [3.452, 9.74, 11.648], [4.656, 7.613, 8.497], [2.11, 6.84, 9.167], [3.783, 10.414, 16.085], [7.982, 3.488, 9.326], [2.177, 0.62, 5.712], [10.296, 10.442, 8.994], [7.683, 9.852, 14.773], [9.949, 0.04, 12.8], [4.058, 3.953, 10.7], [8.821, 9.131, 5.635], [3.919, 3.954, 6.064], [5.776, 3.847, 8.112], [0.394, 7.495, 5.966], [2.238, 0.575, 7.32], [6.264, 9.827, 5.452], [6.102, 0.162, 11.106], [7.304, 8.705, 6.08], [4.969, 5.177, 11.124], [0.738, 5.948, 9.386], [10.046, 5.279, 12.516], [8.793, 0.672, 9.496], [6.31, 5.424, 10.204], [3.209, 8.956, 10.242], [10.22, 3.634, 12.374], [7.601, 5.665, 6.162], [6.919, 4.729, 8.916], [8.267, 2.104, 10.147], [2.008, 10.23, 12.243], [7.612, 5.646, 7.784], [1.086, 4.537, 10.035], [9.173, 5.46, 5.715], [6.838, 1.591, 10.793], [2.057, 3.175, 7.703], [10.387, 9.056, 6.122], [0.306, 9.67, 10.309], [5.102, 0.3, 6.108], [4.426, 8.009, 14.049], [5.566, 8.991, 8.458], [9.198, 2.702, 11.44], [0.486, 9.618, 11.954], [5.409, 3.729, 13.772], [7.103, 7.134, 5.625], [8.423, 7.412, 12.435], [1.957, 2.213, 5.289], [9.834, 6.853, 11.922], [1.336, 4.87, 5.806], [5.998, 9.569, 9.905], [9.957, 3.011, 13.887], [4.115, 6.548, 10.898], [10.104, 6.675, 10.32], [2.66, 1.778, 9.782], [6.977, 10.061, 12.335], [4.822, 2.993, 18.52], [4.853, 1.602, 20.097], [8.38, 6.731, 20.161], [1.347, 7.103, 22.216], [3.071, 7.081, 18.254], [6.94, 7.034, 18.128], [8.346, 5.738, 23.692], [10.097, 4.438, 23.321], [4.849, 1.854, 22.219], [4.849, 5.735, 23.688], [9.998, 5.296, 19.638], [8.232, 9.52, 19.868], [1.4, 2.837, 18.533], [8.497, 2.705, 17.827], [6.595, 9.687, 23.318], [6.6, 4.442, 23.319], [8.172, 4.27, 16.517], [6.642, 0.322, 19.598], [6.595, 8.215, 21.926], [10.266, 1.561, 18.086], [1.346, 1.853, 22.22], [1.22, 6.802, 19.987], [1.346, 8.543, 23.741], [8.345, 0.485, 23.695], [4.992, 8.15, 18.257], [10.064, 0.149, 19.561], [10.095, 9.689, 23.319], [3.098, 2.964, 21.934], [10.097, 2.965, 21.933], [8.344, 8.544, 23.738], [4.85, 3.295, 23.745], [8.139, 1.494, 16.185], [3.585, 9.691, 17.583], [4.932, 6.86, 19.961], [3.077, 4.273, 18.001], [4.843, 0.485, 23.691], [10.097, 8.214, 21.929], [3.097, 8.216, 21.929], [1.358, 4.276, 19.938], [8.346, 7.103, 22.214], [3.09, 5.553, 19.651], [3.965, 9.129, 15.126], [4.846, 7.103, 22.214], [3.098, 4.438, 23.321], [1.353, 1.533, 20.108], [1.348, 5.734, 23.689], [1.497, 9.561, 19.404], [6.612, 5.499, 19.608], [4.882, 9.574, 19.795], [8.393, 6.587, 15.478], [1.062, 7.866, 18.211], [5.961, 4.626, 17.853], [8.348, 3.296, 23.745], [9.908, 9.119, 18.102], [10.094, 5.686, 21.733], [8.244, 4.234, 19.436], [8.347, 1.852, 22.221], [4.99, 6.952, 16.567], [1.346, 3.292, 23.748], [3.089, 0.437, 21.734], [2.499, 0.794, 15.599], [3.097, 5.688, 21.734], [10.092, 0.436, 21.736], [3.174, 0.203, 19.554], [4.846, 8.543, 23.742], [6.594, 0.437, 21.734], [6.682, 5.783, 16.221], [8.435, 1.517, 19.972], [1.344, 0.484, 23.693], [6.598, 5.687, 21.731], [6.6, 2.965, 21.932], [3.095, 9.69, 23.319], [5.123, 0.82, 16.049], [8.451, 8.04, 18.708], [6.641, 2.658, 13.694], [3.166, 5.762, 16.042], [9.998, 5.394, 15.93], [1.228, 6.875, 16.374], [3.136, 1.763, 18.213], [1.998, 2.383, 14.257], [5.51, 4.88, 12.619], [9.854, 6.618, 18.114], [3.924, 3.013, 13.767], [2.375, 3.386, 10.603], [6.546, 9.633, 17.796], [6.838, 0.158, 16.256], [4.791, 4.306, 20.027], [1.64, 4.157, 15.444], [5.43, 4.603, 15.17], [3.465, 6.714, 14.235], [7.378, 8.548, 13.409], [0.434, 8.02, 12.364], [6.579, 1.951, 18.267], [8.303, 1.279, 13.705]]}, "structure_after_r2SCAN": {"cell_angstrom": [10.5, 10.5, 29.0], "elements": "O O O O O O O O O O Si O O Si O Si O Si Si Si O O Si O Si Si O O O O O O O O O Si Si Si Si O O O O Si Si Si Si O O O O O O Si O Si Si Si O Si Si O O O Si O O O O O O O Hf O O Hf O O O Hf Hf O Hf O Hf Hf Hf Hf O Hf O O Hf O O O Hf Hf Hf O O O O O O O O O O O O Hf Hf O Hf Hf O O O Hf O O Hf O O O O O Hf O O O O O O Hf O O Hf O O O O Hf O Ga O Ce Ce O O Ce O O O Ga O Ga O O O O Ga O O Ce", "tags": "0000001010011001100101110011100000010111111100110101001010111010101111111112112222111122112121221122222111122212112212111111212121221221221122221111111111111111111111", "positions_angstrom": [[5.554, 1.892, 6.228], [6.562, 4.452, 5.72], [10.26, 9.547, 7.665], [0.335, 1.472, 8.784], [4.855, 10.169, 7.592], [3.696, 0.195, 5.252], [10.577, 3.48, 17.706], [0.95, 10.071, 5.338], [4.083, 8.561, 12.576], [6.982, 8.707, 7.693], [5.445, 3.518, 6.522], [6.048, 7.335, 13.786], [4.595, 0.374, 11.556], [2.313, 3.588, 6.156], [0.058, 5.784, 7.931], [3.536, 7.396, 9.695], [1.333, 3.048, 12.139], [0.138, 5.9, 6.316], [1.889, 1.726, 8.388], [3.502, 9.676, 11.609], [4.656, 7.613, 8.497], [2.174, 6.738, 9.146], [3.926, 10.031, 16.021], [7.993, 3.495, 9.323], [2.177, 0.62, 5.712], [10.296, 10.442, 8.994], [7.751, 9.55, 14.631], [10.129, 0.026, 12.842], [4.061, 3.944, 10.548], [8.821, 9.131, 5.635], [3.919, 3.954, 6.064], [5.776, 3.847, 8.112], [0.394, 7.495, 5.966], [2.238, 0.575, 7.32], [6.264, 9.827, 5.452], [6.147, 0.148, 11.071], [7.304, 8.705, 6.08], [4.979, 5.117, 11.075], [0.789, 5.886, 9.355], [10.172, 5.221, 12.507], [8.799, 0.658, 9.494], [6.333, 5.429, 10.208], [3.194, 8.908, 10.218], [10.268, 3.567, 12.336], [7.601, 5.665, 6.162], [6.919, 4.729, 8.916], [8.272, 2.102, 10.122], [2.079, 10.227, 12.224], [7.612, 5.646, 7.784], [1.075, 4.464, 10.019], [9.173, 5.46, 5.715], [6.826, 1.585, 10.723], [2.057, 3.175, 7.703], [10.387, 9.056, 6.122], [0.324, 9.668, 10.311], [5.102, 0.3, 6.108], [4.491, 7.719, 13.876], [5.566, 8.991, 8.458], [9.218, 2.66, 11.419], [0.57, 9.571, 11.928], [5.434, 3.425, 13.599], [7.103, 7.134, 5.625], [8.515, 7.325, 12.31], [1.957, 2.213, 5.289], [9.949, 6.791, 11.89], [1.336, 4.87, 5.806], [6.002, 9.532, 9.908], [9.978, 2.964, 13.854], [4.15, 6.514, 10.913], [10.205, 6.646, 10.304], [2.673, 1.724, 9.774], [7.087, 10.018, 12.241], [5.058, 2.388, 18.321], [5.088, 0.988, 19.905], [8.618, 6.124, 19.98], [1.586, 6.46, 22.032], [3.31, 6.514, 18.064], [7.158, 6.476, 17.974], [8.585, 5.094, 23.508], [10.336, 3.795, 23.137], [5.088, 1.21, 22.035], [5.088, 5.091, 23.504], [10.255, 4.701, 19.457], [8.458, 8.918, 19.654], [1.634, 2.257, 18.331], [8.75, 2.169, 17.734], [6.834, 9.043, 23.134], [6.838, 3.798, 23.135], [8.39, 3.746, 16.4], [6.863, -0.282, 19.426], [6.834, 7.571, 21.742], [10.482, 0.974, 17.902], [1.585, 1.209, 22.036], [1.455, 6.18, 19.795], [1.584, 7.9, 23.557], [8.583, -0.158, 23.512], [5.198, 7.59, 18.075], [10.308, -0.452, 19.372], [10.333, 9.045, 23.135], [3.336, 2.32, 21.751], [10.336, 2.321, 21.749], [8.582, 7.9, 23.554], [5.089, 2.651, 23.562], [8.302, 1.082, 16.01], [3.749, 9.191, 17.462], [5.158, 6.244, 19.771], [3.333, 3.711, 17.785], [5.082, -0.159, 23.507], [10.336, 7.57, 21.745], [3.335, 7.572, 21.745], [1.618, 3.664, 19.744], [8.585, 6.459, 22.03], [3.347, 4.946, 19.45], [4.185, 8.756, 15.081], [5.084, 6.459, 22.03], [3.337, 3.795, 23.137], [1.577, 0.93, 19.91], [1.586, 5.09, 23.505], [1.717, 8.948, 19.266], [6.837, 4.909, 19.446], [5.102, 8.959, 19.641], [8.561, 6.043, 15.332], [1.303, 7.276, 18.043], [6.189, 4.05, 17.698], [8.586, 2.652, 23.562], [10.156, 8.539, 17.912], [10.333, 5.042, 21.55], [8.479, 3.648, 19.283], [8.586, 1.208, 22.037], [5.229, 6.456, 16.358], [1.585, 2.648, 23.565], [3.328, -0.207, 21.55], [2.652, 0.406, 15.481], [3.336, 5.044, 21.551], [10.331, -0.208, 21.552], [3.392, -0.385, 19.394], [5.085, 7.899, 23.558], [6.833, -0.207, 21.551], [6.901, 5.236, 16.124], [8.678, 0.915, 19.804], [1.582, -0.16, 23.509], [6.837, 5.043, 21.547], [6.838, 2.322, 21.748], [3.334, 9.046, 23.135], [5.246, 0.487, 16.043], [8.716, 7.43, 18.526], [6.672, 2.377, 13.51], [3.392, 5.259, 15.822], [10.187, 4.822, 15.706], [1.458, 6.287, 16.206], [3.362, 1.192, 18.061], [2.054, 1.91, 14.032], [5.52, 4.644, 12.529], [10.082, 6.041, 17.939], [3.958, 2.71, 13.598], [2.394, 3.345, 10.563], [6.704, 9.112, 17.598], [6.953, -0.242, 16.153], [5.021, 3.683, 19.845], [1.793, 3.584, 15.332], [5.529, 4.186, 15.05], [3.565, 6.398, 14.074], [7.387, 8.398, 13.211], [0.524, 7.984, 12.353], [6.838, 1.371, 18.121], [8.371, 1.084, 13.687]]}, "run_times": ["melt and quench of 2 cells with the learned potential PET-MAD, 64 runs (166 atoms): 2,570 to 5,156 s each on 4 vCPUs (AMD EPYC, Intel Xeon).", "r²SCAN relaxation, 128 runs (166 atoms): 388 to 4,850 s each on 16 vCPUs (AMD EPYC, Intel Xeon).", "HSE06 single point, 4 runs (166 atoms): 879 to 1,239 s each on 16 vCPUs (AMD EPYC, Intel Xeon)."]}